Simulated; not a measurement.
{"formula": "LaPd2Al4Si", "space_group": "P4/nmm", "property": "optical response and colour of a metal", "method": {"name": "r²SCAN", "program": "dft", "known_error": "In our tests on 21 metals, its reflectance near 633 nm missed the measured one by 4 percentage points in the median, but by 19 to 28 in copper, TiN and AuAl₂, and in an earlier test by 38 in VN."}, "notes": ["The spectrum is that of independent particles, without local fields or spin–orbit coupling. The free electrons' damping isn't calculated, but taken as 0.1 eV. The transitions between bands are smeared by 0.1 eV, and their lifetimes, which would smooth peaks and dips, are left out.", "A reflectance is a flat surface's at normal incidence, and the colour is that of its mirror reflection in daylight. They and ε are means over polarisations. The film is free-standing and has that mean ε, and the sunlight is AM1.5G. The sphere is far smaller than the wavelength, and a value for a range is a mean over photon energy.", "r²SCAN misplaces the f levels of La, so the transitions from or to them are unreliable.", "The lowest plasmon is taken as the first energy at which ε₁ rises through zero with an ε₂ under 2, or under 5 if that zero is sharp. The strongest peak of energy loss can lie far higher. Over 8 eV ε₁ often grazes zero, so the plasmon can be many eV wide, and another zero could have counted. Its energy hasn't been tested against measurement."], "values": {"unscreened_plasma_energy_of_free_electrons_eV": 4.54, "least_unscreened_plasma_energy_over_polarisations_eV": 2.95, "polarisation_of_plasmon_and_onset": "across c", "lowest_plasmon_eV": 14.85, "interband_onset_eV": null, "reflectance_percent": {"450 nm": 48, "550 nm": 47, "633 nm": 48, "650 nm": 48}, "permittivity_at_633_nm": {"ε1": 0.28, "ε2": 13}, "interband_ε2": {"0.5 eV": 79, "0.75 eV": 41, "1 eV": 27, "1.25 eV": 20, "1.5 eV": 12, "2 eV": 13, "3 eV": 13, "5 eV": 7.7}, "colour_CIELAB": {"L*": 74, "a*": 0, "b*": -1, "C*": 1}, "sunlight_absorbed_by_an_opaque_piece_percent": 40, "daylight_through_a_10_nm_film_percent": 31, "width_of_hyperbolic_range_eV": 0.0, "absorption_of_a_small_sphere_in_water_um2_per_um3": {"400 to 700 nm": 17, "700 to 1350 nm": 7.2}, "mean_interband_ε2_from_800_to_2500_nm": 31}, "structure": {"origin_choice": 2, "cell": {"a": 5.98, "c": 8.281}, "sites": [["La", "2a", 0.75, 0.25, 0], ["Pd", "2b", 0.75, 0.25, 0.5], ["Pd", "2c", 0.25, 0.25, 0.1461], ["Al", "8j", 0.0058, 0.0058, 0.3287], ["Si", "2c", 0.25, 0.25, 0.8532]], "relaxed_in": "r²SCAN", "starting_structure": "a guess, made by putting other elements into another crystal's structure, and relaxing or resizing it with learned potentials"}, "ground_state": {"method": "r²SCAN", "program": "dft", "energy_above_hull_meV_per_atom": 0, "magnetic_order": "none"}, "notes_on_the_results": {"notes": ["The free electrons' plasma energy is 4.54 eV (5.2 across c and 3.0 along c). The plasmon is given for light polarised across c, where the crystal conducts best. That polarisation's ε₁ first rises through zero at 2.56 eV, but with an ε₂ of 12 that is too damped to count as a plasmon. The lowest zero that is sharp, or has little loss, is the plasmon at 14.85 eV.", "For light polarised across c, the ε₂ of the transitions between bands is already over 1 at 0.3 eV, the lowest energy that is looked at, so no onset is given. A clear window, in which it stays under 1 just above the plasmon, is looked for only where the plasmon lies under 5 eV.", "At 633 nm, by axis, ε is −2.3 + 13i across c and 5.5 + 14i along c. Depending on the polarisation, it reflects 51% across c and 42% along c, a contrast of 8 points by the unrounded values.", "The absorption of a small sphere of it in water has no strong, clear peak between 0.5 and 5 eV, but rises to 69 μm² per μm³ by 5 eV. The sphere's plasmon needs ε₁ near −3.5 and a small ε₂.", "From 1.62 eV to 2.55 eV, ε₁ is negative for one polarisation and positive for another, and that is the widest of several such stretches. But to count as hyperbolic it has to be larger in size than ε₂ in both, and no such range is 0.05 eV wide. Within that stretch it comes nearest at 1.81 eV, where ε is −3.4 + 13i across c and 3.4 + 13i along c."]}, "run_times": {"this_property": ["r²SCAN single point with independent-particle optics (16 atoms, 200 k-points, 131 empty bands): 39 min on 4 vCPUs (AMD EPYC)."]}}